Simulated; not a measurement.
{"formula": "SrScIn", "space_group": "P6_3/mmc", "property": "relaxed structure and formation energy", "method": {"name": "r²SCAN", "program": "dft", "known_error": "On alloys and other crystals with few anions or none in our tests, it missed measured formation enthalpies by 0.05 eV per atom and volumes by 1.5% on average. Its competing phases and elements may have used any of our builds. Put on one zero, their energies agreed within 0.13 meV per atom in nine of ten, but about one magnetic run in fifty ended in another state."}, "notes": ["A learned potential took the relaxation's first steps, and DFT finished it. No distortion of lower symmetry was looked for, except any that an order of spins or orbitals brings, so the crystal may be unstable against one.", "The hull is built from a list of measured and predicted phases of these elements, in the same method. Most of those were relaxed by a learned potential and then loosely by DFT, which in a few left the potential's cell as it was.", "In our tests the cohesive energies of 22 transition metals missed by 0.4 eV per atom on average, and a compound carries its elements' errors in proportion.", "The states at the Fermi level are averaged over about 0.1 eV.", "The formation energy is relative to fcc Sr (ferromagnetic in r²SCAN, unlike the real metal; the moments lower that metal by about 8 meV per Sr atom), hcp Sc (ferromagnetic in r²SCAN, unlike the real metal; the moments lower that metal by about 40 meV per Sc atom) and tetragonal In.", "Our list of phases has no other structure of this formula, so none was compared."], "structure": {"cell": {"a": 5.275, "c": 7.472}, "sites": [["Sr", "2a", 0, 0, 0], ["Sc", "2c", "1/3", "2/3", 0.25], ["In", "2d", "1/3", "2/3", 0.75]], "relaxed_in": "r²SCAN", "before_relaxation": {"source": "a guess, made by putting other elements into a known structure and scaling its cell", "space_group": "P6_3/mmc", "cell": {"a": 5.419, "c": 6.893}, "sites": [["Sr", "2a", 0, 0, 0], ["Sc", "2c", "1/3", "2/3", 0.25], ["In", "2d", "1/3", "2/3", 0.75]]}}, "values": {"formation_energy_eV_per_atom": -0.297, "energy_above_hull_meV_per_atom": 156, "cohesive_energy_eV_per_atom": 3.04, "band_gap_eV": 0.0, "states_at_fermi_level_per_eV_per_atom": 0.15, "unenhanced_sommerfeld_coefficient_mJ_per_K2_per_mol_of_atoms": 0.35, "density_g_per_cm3": 4.56, "volume_Å3_per_atom": 30.01, "magnetic_order": "none", "dimensions_of_bonding": 3, "is_polar": false, "nearest_neighbours_Å": {"Sc–In": 3.05, "Sr–Sc": 3.57}, "neighbours": {"Sr": "6 Sc at 3.57 Å, 6 In at 3.57 Å and 2 Sr at 3.74 Å", "Sc": "5 In (3 at 3.05 and 2 at 3.74 Å) and 6 Sr at 3.57 Å", "In": "5 Sc (3 at 3.05 and 2 at 3.74 Å) and 6 Sr at 3.57 Å"}, "lowest_mixture_of_other_formulas": [{"formula": "Sc2In", "space_group": "P6_3/mmc", "share_of_atoms": 0.5, "formation_energy_eV_per_atom": -0.477, "structure_is_from": "the Materials Project"}, {"formula": "Sr28In11", "space_group": "Imm2", "share_of_atoms": 0.283, "formation_energy_eV_per_atom": -0.388, "structure_is_from": "the Materials Project"}, {"formula": "Sr3In2", "space_group": "C2/c", "share_of_atoms": 0.217, "formation_energy_eV_per_atom": -0.484, "structure_is_by_analogy": true}], "energy_above_that_mixture_meV_per_atom": 156}, "notes_on_the_results": {"notes": ["No lower state came from starting with parallel spins.", "It has no gap, as the valence and conduction bands overlap, by at least 0.50 eV."]}, "run_times": {"relaxation_and_ground_state": ["The learned potential PET-MAD, first guess at the structure, which DFT may not use (6 atoms): 9 s on 4 vCPUs (AMD EPYC).", "r²SCAN single point, 5 runs (6 atoms): from 5 s (245 k-points, light settings) to 10 s (245 k-points, spin-polarised, light settings) on 4 vCPUs, summing to 40 s.", "r²SCAN relaxation (6 atoms, 245 k-points, 5 steps): 9 s on 4 vCPUs (Intel Xeon).", "r²SCAN single point with band energies, 2 runs (6 atoms, 384 k-points): 7 s (bands at 23 k-points) and 10 s (bands at 129 k-points) on 4 vCPUs (AMD EPYC).", "r²SCAN single point with band energies (6 atoms, 384 k-points, bands at 341 k-points): 20 s on 16 vCPUs (Intel Xeon).", "Together these used 10 vCPU-minutes."]}}